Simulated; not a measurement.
{"formula": "Sr3NF3", "space_group": "Pm-3m", "property": "relaxed structure and formation energy", "method": {"name": "r²SCAN", "program": "dft", "known_error": "On oxides and halides in our tests, it missed measured formation enthalpies by 0.07 eV per atom and volumes by 1% on average. Its competing phases and elements may have used one too. Put on one zero, their energies agreed within 0.13 meV per atom in nine of ten, but about one magnetic run in fifty ended in another state."}, "notes": ["A learned potential took the relaxation's first steps, and DFT finished it. No distortion of lower symmetry was looked for, except any that an order of spins or orbitals brings, so the crystal may be unstable against one.", "The hull is built from a list of measured and predicted phases of these elements, in the same method. Most of those were relaxed by a learned potential and then loosely by DFT, which in a few left the potential's cell as it was.", "The formation energy is relative to fcc Sr (ferromagnetic in r²SCAN, unlike the real metal; the moments lower that metal by about 8 meV per Sr atom), N₂ molecules and F₂ molecules.", "Our list of phases has no other structure of this formula, so none was compared.", "The gap in r²SCAN is typically 20 to 30% too narrow, by our tests."], "structure": {"cell": {"a": 5.144}, "sites": [["Sr", "3c", 0, 0.5, 0.5], ["N", "1b", 0.5, 0.5, 0.5], ["F", "3d", 0.5, 0, 0]], "relaxed_in": "r²SCAN", "before_relaxation": {"source": "a guess, made by putting other elements into another crystal's structure, and relaxing or resizing it with learned potentials", "space_group": "Pm-3m", "cell": {"a": 5.152}, "sites": [["Sr", "3c", 0, 0.5, 0.5], ["N", "1b", 0.5, 0.5, 0.5], ["F", "3d", 0.5, 0, 0]]}}, "values": {"formation_energy_eV_per_atom": -2.915, "energy_above_hull_meV_per_atom": 86, "cohesive_energy_eV_per_atom": 4.75, "band_gap_eV": 1.52, "gap_is_direct": true, "least_direct_gap_eV": 1.52, "density_g_per_cm3": 4.07, "volume_Å3_per_atom": 19.45, "magnetic_order": "none", "dimensions_of_bonding": 3, "is_polar": false, "nearest_neighbours_Å": {"Sr–F": 2.57, "Sr–N": 2.57}, "neighbours": {"Sr": "2 N at 2.57 Å and 4 F at 2.57 Å [SrN₂F₄ octahedron]", "N": "6 Sr at 2.57 Å", "F": "4 Sr at 2.57 Å"}, "shortest_distances_of_other_pairs_Å": {"Sr–Sr": 3.64}, "lowest_mixture_of_other_formulas": [{"formula": "Sr2NF", "space_group": "R-3m", "share_of_atoms": 0.571, "formation_energy_eV_per_atom": -2.072, "structure_is_by_analogy": true}, {"formula": "SrF2", "space_group": "Fm-3m", "share_of_atoms": 0.429, "formation_energy_eV_per_atom": -4.24, "structure_is_from": "the Materials Project"}], "energy_above_that_mixture_meV_per_atom": 86}, "notes_on_the_results": {"notes": ["Through its 2 N and 4 F, Sr shares edges with 8 Sr, and corners with 6 Sr (Sr–N/F–Sr 180°).", "The relaxed crystal is itself among the listed phases, one built by analogy with a form of Mg₃NF₃.", "No moments survive from a start with parallel spins.", "The band gap is direct, at Γ."]}, "run_times": {"relaxation_and_ground_state": ["The learned potential PET-MAD, first guess at the structure, which DFT may not use (7 atoms): 13 s on 4 vCPUs (AMD EPYC).", "r²SCAN single point, 2 runs (7 atoms): 7 s (5×5×5 k-mesh, spin-polarised) and 7 s (7×7×7 k-mesh) on 4 vCPUs (AMD EPYC).", "r²SCAN relaxation (7 atoms, 5×5×5 k-mesh, 5 steps): 7 s on 4 vCPUs (AMD EPYC).", "r²SCAN single point with band energies, 2 runs (7 atoms, 5×5×5 k-mesh): 6 s (bands at 2 k-points) and 9 s (bands at 36 k-points) on 4 vCPUs (AMD EPYC).", "Together these used 3.3 vCPU-minutes."]}}